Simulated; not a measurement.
{"formula": "Mn3FeAs4", "space_group": "P2/m", "property": "relaxed structure and formation energy", "method": {"name": "r²SCAN", "program": "dft", "known_error": "On magnetic metals in our tests, it missed measured formation enthalpies by 0.08 eV per atom and volumes by 2% on average. Its competing phases and elements may have used any of our builds. Put on one zero, their energies agreed within 0.13 meV per atom in nine of ten, but about one magnetic run in fifty ended in another state."}, "notes": ["A learned potential took the relaxation's first steps, and DFT finished it. No distortion of lower symmetry was looked for, except any that an order of spins or orbitals brings, so the crystal may be unstable against one.", "The hull is built from a list of measured and predicted phases of these elements, in the same method. Most of those were relaxed by a learned potential and then loosely by DFT, which in a few left the potential's cell as it was.", "In our tests the cohesive energies of 22 transition metals missed by 0.4 eV per atom on average, and a compound carries its elements' errors in proportion.", "The states at the Fermi level are averaged over about 0.1 eV.", "A label such as Mn1 counts that element's sites, in the structure's order.", "r²SCAN puts the magnetic metals Cr, Fe and Co too low in energy beside many of their compounds, so one that has been made can seem unstable, most of all where that element is among its competing phases. In our tests, the formation energies of CoSb, Co₂P, Zr₂Co, HfCo₂, FeGe, FeSi and Cr₃Si lay about 0.1 to 0.2 eV per atom above measured ones, but those of Pt's alloys with Cr or Fe (CrPt₃, FePt, FePt₃ and Fe₃Pt) lay about as far below.", "r²SCAN can give a metal moments that are too large, or that the real one lacks, and can choose the wrong order.", "r²SCAN's large moments on Mn made several metals' volumes over 5% too large in our tests."], "structure": {"cell": {"a": 5.545, "b": 3.749, "c": 6.441, "beta": 90.14}, "sites": [["Mn", "1a", 0, 0, 0], ["Mn", "1d", 0.5, 0, 0], ["Mn", "1f", 0, 0.5, 0.5], ["Fe", "1h", 0.5, 0.5, 0.5], ["As", "2m", 0.257, 0, 0.338], ["As", "2n", 0.2538, 0.5, 0.8309]], "relaxed_in": "r²SCAN", "before_relaxation": {"source": "a calculated one from the Alexandria database", "space_group": "Pm", "cell": {"a": 5.411, "b": 3.465, "c": 6.003, "beta": 90.2}, "sites": [["Mn", "1a", 0, 0, 0], ["Mn", "1a", 0.4986, 0, 0.8894], ["Mn", "1b", 0.0104, 0.5, 0.3862], ["Fe", "1b", 0.5055, 0.5, 0.4981], ["As", "1a", 0.3121, 0, 0.281], ["As", "1a", 0.796, 0, 0.6029], ["As", "1b", 0.1968, 0.5, 0.7707], ["As", "1b", 0.6982, 0.5, 0.1147]]}}, "values": {"formation_energy_eV_per_atom": -0.332, "energy_above_hull_meV_per_atom": 29, "cohesive_energy_eV_per_atom": 3.56, "band_gap_eV": 0.0, "states_at_fermi_level_per_eV_per_atom": 0.42, "unenhanced_sommerfeld_coefficient_mJ_per_K2_per_mol_of_atoms": 0.99, "density_g_per_cm3": 6.45, "volume_Å3_per_atom": 16.74, "magnetic_order": "ferromagnetic", "kind_of_order_is_decided_in_this_method": true, "net_moment_μB_per_formula_unit": 13.18, "dimensions_of_bonding": 3, "is_polar": false, "nearest_neighbours_Å": {"Fe–As": 2.53, "Mn–As": 2.55}, "neighbours": {"Mn1": "6 As (4 at 2.59 and 2 at 2.60 Å) and 2 Mn at 2.77 Å [MnAs₆ octahedron, angles 87 to 93°]", "Mn2": "6 As at 2.56 Å and 2 Mn at 2.77 Å [MnAs₆ octahedron, angles 85 to 95°]", "Mn3": "6 As (2 at 2.55 and 4 at 2.58 Å) and 2 Fe at 2.77 Å [MnAs₆ octahedron, angles 87 to 93°]", "Fe": "6 As at 2.53 Å and 2 Mn at 2.77 Å [FeAs₆ octahedron, angles 84 to 96°]", "As1": "2 Fe at 2.53 Å and 4 Mn (1 at 2.56, 2 at 2.58 and 1 at 2.60 Å)", "As2": "1 Fe at 2.53 Å and 5 Mn (1 at 2.55, 2 at 2.56 and 2 at 2.59 Å)"}, "shortest_distances_of_other_pairs_Å": {"Fe–Fe": 3.75}, "lowest_mixture_of_other_formulas": [{"formula": "MnAs", "space_group": "P6_3/mmc", "share_of_atoms": 0.75, "formation_energy_eV_per_atom": -0.446, "structure_is_from": "the Materials Project"}, {"formula": "FeAs", "space_group": "Pnma", "share_of_atoms": 0.25, "formation_energy_eV_per_atom": -0.105, "structure_is_from": "the Materials Project"}], "energy_above_that_mixture_meV_per_atom": 29}, "notes_on_the_results": {"notes": ["The crystal's relaxation began in space group Pm with 8 atoms in the primitive cell, and ended within 0.03 Å of the higher symmetry of space group P2/m.", "Through its 6 As, Mn1 shares faces with 2 Mn, edges with 6 Mn, and corners with 4 Mn (Mn–As–Mn 130°) and 8 Fe. Through its 6 As, Mn2 shares faces with 2 Mn, edges with 2 Mn and 4 Fe, and corners with 12 Mn (Mn–As–Mn 130°). Through its 6 As, Mn3 shares faces with 2 Fe, edges with 6 Mn, and corners with 8 Mn (Mn–As–Mn 130°) and 4 Fe. Through its 6 As, Fe shares faces with 2 Mn, edges with 4 Mn and 2 Fe, and corners with 12 Mn.", "The formation energy is relative to antiferromagnetic δ-Mn (lower in r²SCAN than its usual form), ferromagnetic bcc Fe and black As (not its usual form).", "No other structure of this formula was found to lie lower."]}, "run_times": {"relaxation_and_ground_state": ["The learned potential PET-OMat, first guess at the structure, which DFT may not use (8 atoms): 14 s on 4 vCPUs (AMD EPYC).", "r²SCAN single point, 2 runs (8 atoms, spin-polarised): 18 s (90 k-points) and 20 s (72 k-points) on 4 vCPUs (AMD EPYC).", "r²SCAN single point, 41 runs (spin-polarised): from 9 s (8 atoms, 324 k-points, light settings) to 42 s (16 atoms, 180 k-points, light settings) on 16 vCPUs (AMD EPYC), summing to 13 min.", "r²SCAN relaxation, 11 runs (spin-polarised): from 32 s (8 atoms, 280 k-points, 5 steps) to 81 s (16 atoms, 320 k-points, 2 steps) on 16 vCPUs (AMD EPYC), summing to 9.2 min.", "r²SCAN single point with band energies (8 atoms, 640 k-points, bands at 427 k-points, spin-polarised): 54 s on 16 vCPUs (AMD EPYC).", "Together these used 6.2 vCPU-hours."]}}